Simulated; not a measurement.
{"formula": "Sr6UO8", "space_group": "Fm-3m", "property": "phonon spectrum", "method": {"name": "harmonic phonons by finite displacements in r²SCAN+U", "program": "The DFT code for the forces and phonopy 4.13 for the interpolation, with our own scripts for the force constants and sums", "known_error": "In our tests of r²SCAN on magnetic insulators, mostly with a U, the highest optical frequency at Γ, without any longitudinal shift, was typically 1% from the measured one and at worst 35% (17 crystals), and the entropy, which lacks the spins' part, up to 22% too low (4)."}, "notes": ["The force constants are from frozen waves at 4 distinct wavevectors, on a superlattice that is at least 14 Å across.", "Its magnetic state has less symmetry than its space group, as has any distortion that comes with it, which can split modes, and where it makes two kinds of one named point, the softer is listed.", "The LO–TO splitting is from Born charges and ε∞ found by perturbation theory with PBEsol+U, on the crystal as relaxed in PBEsol+U, with a U of 4 eV on uranium, so the longitudinal modes and the highest frequency are less sure than the rest.", "The sums over the modes are given whether or not the crystal survives to each temperature, and leave out anharmonicity, thermal expansion and the spins' part.", "An instability between the calculated wavevectors could be missed, as could a weak one to a uniform strain.", "The Debye temperature is that of a Debye spectrum with the same mean frequency, and can lie far from the usual one, which rests on the sound waves.", "The dispersion's lines are in the reciprocal axes of the conventional cell, and run from Γ up to the wave that doubles the primitive cell. A point with * is interpolated, which is least sure for the lowest branches, and can make a real mode imaginary. At ζ = 0 the longitudinal modes have their shift for that direction. The moments make some equivalent directions unlike. Each line is only one of those, and its indices don't say which.", "The vibrations are calculated without spin–orbit coupling, which can shift them with such heavy atoms.", "The remaining notes are on the crystal's structure and ground state.", "The ground state's moments on uranium are the spins alone, without the orbital moments that spin–orbit coupling brings. The real moments on uranium, and their order, may be quite different, or they may vanish.", "In our tests on UO₂, CeO₂ and CeF₃, the gap in r²SCAN+U was about 1 to 3 eV too narrow (against the measured gaps in Chen and Kaltsoyannis, J. Phys. Chem. C 126, 11426, 2022; Lukens et al., Chemical Science, 2023; and Itoh et al., Journal of Luminescence, 2009).", "With spin–orbit coupling a gap in r²SCAN+U is usually too narrow, so it needn't be nearer the real one than the gap without.", "r²SCAN+U can choose the wrong magnetic order, or give one to a crystal that really has none."], "caution": "Some of these results are doubtful; see the notes after them.", "structure": {"cell": {"a": 10.291}, "sites": [["Sr", "24d", 0, 0.25, 0.25], ["U", "4a", 0, 0, 0], ["O", "8c", 0.25, 0.25, 0.25], ["O", "24e", 0.2199, 0, 0]], "relaxed_in": "r²SCAN+U (U = 1 eV on uranium)", "starting_structure": "a calculated one from the Alexandria database"}, "values": {"has_imaginary_modes": false, "highest_frequency_cm-1": 551, "optical_frequencies_at_gamma_cm-1": [65, 66, 66, 103, 103, 108, 113, 113, 132, 136, 136, 165, 165, 167, 199, 199, 204, 230, 234, 234, 234, 238, 246, 246, 255, 255, 257, 285, 285, 289, 294, 294, 298, 305, 305, 369, 369, 384, 423, 423, 425, 551], "frequencies_at_zone_boundary_cm-1": {"L": [60, 60, 69, 84, 84, 93, 93, 116, 129, 131, 131, 131, 139, 139, 152, 152, 170, 188, 188, 196, 205, 239, 239, 240, 248, 255, 255, 271, 271, 272, 272, 285, 298, 303, 303, 343, 343, 352, 370, 370, 386, 386, 431, 498, 547], "X": [69, 72, 72, 82, 84, 108, 109, 112, 116, 117, 134, 135, 140, 143, 157, 170, 170, 172, 176, 195, 196, 223, 223, 251, 253, 259, 260, 261, 271, 272, 278, 286, 296, 298, 309, 326, 336, 349, 354, 398, 420, 425, 436, 440, 546]}, "dispersion_cm-1": {"(ζ, 0, 0)": {"ζ = 0": [0, 0, 0, 65, 66, 66, 103, 103, 109, 113, 113, 132, 136, 136, 165, 166, 167, 199, 202, 210, 230, 234, 234, 237, 246, 246, 255, 255, 257, 285, 285, 289, 291, 294, 297, 305, 305, 330, 369, 379, 423, 423, 425, 493, 551], "ζ = 1/2*": [47, 49, 69, 77, 78, 78, 102, 105, 113, 113, 125, 137, 141, 141, 159, 160, 161, 191, 194, 205, 217, 230, 233, 243, 251, 255, 256, 257, 265, 280, 280, 284, 294, 297, 300, 308, 337, 360, 361, 370, 412, 422, 426, 479, 549], "ζ = 1": [69, 72, 72, 82, 84, 108, 109, 112, 116, 117, 134, 135, 140, 143, 157, 170, 170, 172, 176, 195, 196, 223, 223, 251, 253, 259, 260, 261, 271, 272, 278, 286, 296, 298, 309, 326, 336, 349, 354, 398, 420, 425, 436, 440, 546]}, "(ζ, ζ, 0)": {"ζ = 0": [0, 0, 0, 65, 66, 66, 103, 103, 110, 113, 113, 132, 136, 136, 165, 165, 167, 199, 200, 211, 230, 234, 234, 236, 246, 246, 255, 255, 257, 285, 285, 289, 292, 294, 296, 305, 305, 331, 369, 374, 423, 423, 425, 497, 551], "ζ = 1/2*": [57, 70, 74, 76, 83, 98, 101, 105, 116, 122, 127, 133, 142, 149, 152, 152, 174, 183, 188, 200, 205, 236, 237, 238, 252, 257, 261, 263, 271, 273, 276, 281, 296, 302, 303, 346, 347, 347, 360, 373, 380, 411, 433, 486, 547], "ζ = 1": [69, 72, 72, 82, 84, 108, 109, 112, 116, 117, 134, 135, 140, 143, 157, 170, 170, 172, 176, 195, 196, 223, 223, 251, 253, 259, 260, 261, 271, 272, 278, 286, 296, 298, 309, 326, 336, 349, 354, 398, 420, 425, 436, 440, 546]}, "(ζ, ζ, ζ)": {"ζ = 0": [0, 0, 0, 65, 66, 66, 103, 103, 110, 113, 113, 132, 136, 136, 165, 165, 167, 199, 199, 212, 230, 234, 234, 235, 246, 246, 255, 255, 257, 285, 285, 289, 293, 294, 294, 305, 305, 333, 369, 369, 423, 423, 425, 501, 551], "ζ = 1/4*": [39, 39, 67, 73, 75, 75, 100, 100, 118, 118, 120, 132, 143, 143, 156, 156, 171, 194, 194, 205, 221, 234, 237, 237, 252, 252, 254, 260, 260, 280, 280, 286, 292, 292, 297, 333, 333, 341, 359, 359, 412, 412, 429, 499, 549], "ζ = 1/2": [60, 60, 69, 84, 84, 93, 93, 116, 129, 131, 131, 131, 139, 139, 152, 152, 170, 188, 188, 196, 205, 239, 239, 240, 248, 255, 255, 271, 271, 272, 272, 285, 298, 303, 303, 343, 343, 352, 370, 370, 386, 386, 431, 498, 547]}}, "density_of_states": {"bin_width_cm-1": 40, "percent_of_modes": [0, 7, 13, 14, 10, 7, 18, 8, 8, 4, 5, 1, 1, 2]}, "mean_frequency_cm-1": 233, "mean_frequency_by_element_cm-1": {"Sr": 139, "U": 135, "O": 315}, "debye_temperature_of_the_mean_frequency_K": 446, "widest_gap_cm-1": 44, "branch_groups": [{"branches": 44, "range_cm-1": [0, 501], "kinetic_energy_percent": {"O": 52, "Sr": 41}}, {"branches": 1, "range_cm-1": [545, 551], "kinetic_energy_percent": {"O": 99}}], "zero_point_energy_meV_per_atom": 43.3, "vibrational_free_energy_meV_per_atom": {"50 K": 43, "100 K": 40, "200 K": 26, "298 K": 3, "600 K": -111, "1000 K": -319}, "vibrational_entropy_J_per_K_mol_atoms": {"50 K": 2.2, "100 K": 7.9, "200 K": 18.9, "298 K": 27.2, "600 K": 43.6, "1000 K": 56.0}, "isochoric_heat_capacity_J_per_K_mol_atoms": {"50 K": 4.9, "100 K": 12.0, "200 K": 19.4, "298 K": 22.1, "600 K": 24.2, "1000 K": 24.7}, "isochoric_specific_heat_at_298_K_J_per_g_K": 0.371, "mean_on_site_force_constant_N_per_m": {"Sr": 117, "U": 370, "O": 101}, "rms_displacement_along_one_axis_at_298_K_Å": {"Sr": 0.086, "U": 0.062, "O": 0.089}, "rms_displacement_along_one_axis_at_0_K_Å": {"Sr": 0.04, "U": 0.026, "O": 0.061}}, "ground_state": {"method": "r²SCAN+U", "program": "dft", "energy_above_hull_meV_per_atom": 42, "magnetic_order": "ferromagnetic", "kind_of_order_is_decided_in_this_method": false}, "notes_on_the_results": {"notes": ["The optical frequencies at Γ are without the shift of the longitudinal modes, which takes none above the highest.", "The zone's boundary is listed only where a wave doubles the cell. The softest mode there has 63% of its kinetic energy on Sr and 30% on U, and moves the atoms mostly across the wavevector. Sr moves furthest.", "The forces are those of its calculated ferromagnetic order at 0 K.", "Its d or f orbitals are ordered, and how its modes split depends on which of their states the search found.", "The remaining notes are on the crystal's structure and ground state.", "The magnetic order is undecided, since the lowest states are too close to rank with confidence. The spins lie 7.3 Å or more apart and hardly couple, so they would be paramagnetic at all but the lowest temperatures.", "The gap depends on the order: in r²SCAN+U and on the same k-points, another state, with opposed spins and no net moment, has a gap that is 0.08 eV wider.", "An order of the f orbitals strains the crystal by up to 0.3%, which is averaged out in the structure that is given."]}, "run_times": {"this_property": ["r²SCAN+U single point (15 atoms, 128 k-points, spin-polarised): 1.8 min on 4 vCPUs (Intel Xeon).", "r²SCAN+U single point, 49 runs (spin-polarised): from 54 s (15 atoms, 128 k-points) to 7.8 min (30 atoms, 64 k-points) on 16 vCPUs, summing to 2.9 h.", "PBEsol+U single point, 8 runs (15 atoms, spin-polarised): from 12 s (3×3×3 k-mesh, light settings) to 58 s (75 k-points) on 4 vCPUs (Intel Xeon), summing to 5.2 min.", "PBEsol+U search for the lowest filling of the orbitals, 3 runs (15 atoms, 2×2×2 k-mesh, spin-polarised, light settings): 22 s to 2.7 min each on 4 vCPUs (Intel Xeon), summing to 5.5 min.", "PBEsol+U relaxation (15 atoms, 50 k-points, spin-polarised, 10 steps): 6.2 min on 4 vCPUs (Intel Xeon).", "PBEsol+U relaxation, 2 runs (15 atoms, spin-polarised): 50 s (5×5×5 k-mesh, 2 steps) and 1.7 min (75 k-points, 7 steps) on 16 vCPUs.", "PBEsol+U single point with band energies (15 atoms, 5×5×5 k-mesh, bands at 37 k-points, spin-polarised): 9 s on 16 vCPUs (AMD EPYC).", "PBEsol+U single point with band energies (15 atoms, 5×5×5 k-mesh, bands at 3 k-points, spin-polarised): 57 s on 4 vCPUs (Intel Xeon).", "PBEsol+U DFPT permittivity and Born charges with their ground state (15 atoms, 75 k-points, spin-polarised): 82 s on 16 vCPUs (AMD EPYC).", "phonopy, phonon spectrum and thermal properties from given force constants (15 atoms): 4 s on 4 vCPUs (AMD EPYC).", "phonopy, phonon density of states from given force constants (15 atoms): 2 s on 4 vCPUs (AMD EPYC).", "phonopy, phonon dispersion from given force constants (15 atoms): 2 s on 4 vCPUs (AMD EPYC).", "Together these used 48 vCPU-hours."]}}